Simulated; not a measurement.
{"material": "HfO2 with Al on 6.25% of the cation sites, compensating vacancies on 1.56% of the O sites and uncompensated vacancies on 1.56% of the O sites, stress-free", "series": ["HfO2 with 2 Al on cation sites, 1 anion vacancy and n uncompensated anion vacancies, in a cell of 32 formula units, stress-free: the number n changes", "Fluorite oxides with 2 Al on cation sites, 1 anion vacancy and 1 uncompensated anion vacancy, in a cell of 32 formula units, stress-free: the host changes", "HfO2 with 2 X on cation sites, 1 anion vacancy and 1 uncompensated anion vacancy, in a cell of 32 formula units, stress-free: the element X changes"], "method": "Plane-wave PAW DFT in our DFT code, with static nuclei, in a neutral periodic cell of 32 formula units, Hf30Al2O62. Structures were searched with the learned potential PET-MAD, which also proposed the steps, and relaxed on r²SCAN+rVV10's forces at the k-point (¼, ¼, ¼). Values in r²SCAN, PBEsol and LDA are each relaxed again in that functional, on its own lattice, and HSE06's are single points on the r²SCAN+rVV10 structures. Energies, gaps and charges are taken on four k-points that include Γ, after a search for lower electronic states, which also tries spin in the main method, and in the others if the gap is narrow. A gap is between the last filled and the first empty level there, a defect's included. The smooth cutoff is centred at 570 eV, or 510 eV in HSE06. The cell's edges are free and its angles held, but for the monoclinic phase's own. The polar phase's long axis is a, its polar and spacer layers alternate along b, and its polar axis is c. Space groups are those of the pure oxides. Each phase was tested for a plateau by relaxing its atoms further, towards 0.001 eV/Å, and then its cell if they moved, and any fall of over 0.5 meV per formula unit was kept. The cations are in one fixed quasi-random arrangement. Coordinations are Hoppe's effective ones, with their weighted bond lengths. PET-MAD tried each compensating vacancy or guest anion on each site in turn, separately in each stress-free phase. Uncompensated vacancies were put in one at a time, and r²SCAN+rVV10 tried each on every distinct site of each stress-free phase. The search for the tetragonal phase leans against forms in which Hf and Zr lose their eighth bond, and of two searches for a sevenfold phase, one that keeps it whole is preferred to one that half collapses. Two cells' levels are lined up by the mean electrostatic potential at their O atoms. There is no vibrational, surface or interface energy.", "known_errors": ["The checks against measurements give mean differences, for r²SCAN+rVV10 unless another method is named. Our marks were set beforehand. A value's is in brackets, and changes between compositions or stresses have to be within 50% of their size, with 80% going the right way.", "The polar phase's lattice constants, against measured ones of HfO2 with Ce, Y or Zr and of ZrO2: 0.6% off on 16 values (mark 1%). This met our marks.", "The HSE06 gap, against a film of Hf0.5Zr0.5O2: 6% too high on 1 value (mark 10%). This met our marks.", "The tetragonal phase's energy over the monoclinic's at 0 K, against the heats of that change in hot HfO2 and ZrO2: 28% too high on 2 values (mark 30%); the change is 98% off. This missed our marks.", "Whether the dopants with which one lab found a high remanent polarisation (Y, La, Sr, Ba, Nd, Sm and Er) favour polar over monoclinic HfO2, at 6.25%, more than those with a low one (Al, Ga, In, Mg, Co and Ni): 42 of 42 pairs go the right way. This met our marks. The order within either group wasn't tested.", "Which way HfO2's phases move with more Y, Sr, Ba, Mg or Ce, against experiment: 5 of 6 go the right way. This met our marks. The wrong one is Mg's.", "Other dopants weren't checked, nor the effects of vacancies or strain.", "VASP's r²SCAN+rVV10 differs by 6% on 23 energies (of 36 meV per formula unit on average).", "In undoped crystals, on 33 energies (of 47 meV per formula unit on average), the differences from the RPA are 6% for r²SCAN+rVV10, 33% for r²SCAN, 13% for PBEsol, 35% for LDA and 50% for HSE06.", "A doped cell's stress-free phases are searched twice, the second time harder. So a lower form may remain.", "Another quasi-random arrangement of the dopants changed 84 energies between phases by 24% on average, and 28 meV per formula unit at most."], "doubts": ["Some of these results are doubtful; see the notes after them."], "energy_over_the_polar_phase_meV_per_formula_unit": {"monoclinic (P2₁/c)": {"r²SCAN+rVV10": -21.5, "r²SCAN": -39.8, "PBEsol": -39.1, "LDA": -25.5, "HSE06": -50.0, "methods_agree_on_the_sign": "yes"}, "antipolar orthorhombic (Pbca)": {"r²SCAN+rVV10": 12.0, "r²SCAN": 16.7, "PBEsol": 12.2, "LDA": 12.0, "HSE06": 20.6, "methods_agree_on_the_sign": "yes"}, "tetragonal (P4₂/nmc)": {"r²SCAN+rVV10": 31.2, "r²SCAN": 29.7, "PBEsol": 29.7, "LDA": 28.0, "HSE06": 25.1, "methods_agree_on_the_sign": "yes"}, "non-polar orthorhombic (Pbcn)": {"r²SCAN+rVV10": 75.4, "r²SCAN": 36.0, "PBEsol": 72.1, "HSE06": 15.2, "methods_agree_on_the_sign": "yes among these, but there is no value in LDA"}}, "lowest_of_these": {"r²SCAN+rVV10": "monoclinic", "r²SCAN": "monoclinic", "PBEsol": "monoclinic", "LDA": "monoclinic", "HSE06": "monoclinic"}, "changes": {"from": "HfO2 with Al on 6.25% of the cation sites and compensating vacancies on 1.56% of the O sites, stress-free", "the monoclinic (P2₁/c) phase's energy over the polar phase's, in meV per formula unit": {"r²SCAN+rVV10": 20.6, "r²SCAN": 19.2, "PBEsol": 18.4, "LDA": 20.5, "HSE06": 18.0, "methods_agree_on_the_sign": "yes"}, "the antipolar orthorhombic (Pbca) phase's energy over the polar phase's, in meV per formula unit": {"r²SCAN+rVV10": 15.5, "r²SCAN": 13.9, "PBEsol": 13.1, "LDA": 15.2, "HSE06": 12.8, "methods_agree_on_the_sign": "yes"}, "the tetragonal (P4₂/nmc) phase's energy over the polar phase's, in meV per formula unit": {"r²SCAN+rVV10": 11.6, "r²SCAN": 10.8, "PBEsol": 9.6, "LDA": 10.6, "HSE06": 9.4, "methods_agree_on_the_sign": "yes", "note": "In the other case the tetragonal cell has lost many of its eighth bonds."}, "the non-polar orthorhombic (Pbcn) phase's energy over the polar phase's, in meV per formula unit": {"r²SCAN+rVV10": 21.6, "r²SCAN": 21.6, "PBEsol": 20.4, "HSE06": 21.0, "methods_agree_on_the_sign": "yes among these, but there is no value in LDA", "note": "The other case's record lists a doubt on this."}, "the polar phase's gap, in eV": {"r²SCAN+rVV10": -2.43, "r²SCAN": -2.44, "PBEsol": -2.3, "LDA": -2.35, "HSE06": -2.99, "methods_agree_on_the_sign": "yes"}, "the polar phase's last filled and first empty levels, in eV": {"HSE06": [2.88, -0.11]}}, "phases": {"polar orthorhombic (Pca2₁)": {"search": "The last vacancy had 63 distinct sites, and r²SCAN+rVV10 refined 6.", "r²SCAN+rVV10": {"a_b_c_A": [5.212, 4.992, 5.02], "volume_per_cation_site_A3": 32.66, "by_element": {"Al": {"coordination": 5.1, "bond_A": 1.906, "bader_charge_e": 2.59}, "Hf": {"coordination": 6.5, "bond_A": 2.124, "bader_charge_e": 2.69}, "O": {"coordination": 3.3, "bond_A": 2.107, "bader_charge_e": -1.38}}, "mean_anion_shifts_from_fluorite_A": {"tetragonal_along_a": 0.353, "polar_along_c": 0.259, "antipolar_along_c": 0.263}, "rms_shift_from_the_pure_phase_A": 0.13}, "r²SCAN": {"a_b_c_A": [5.232, 5.004, 5.035]}, "PBEsol": {"a_b_c_A": [5.209, 4.992, 5.019]}, "LDA": {"a_b_c_A": [5.16, 4.952, 4.974]}, "gap_eV": {"r²SCAN+rVV10": 1.83, "r²SCAN": 1.86, "PBEsol": 1.48, "LDA": 1.41, "HSE06": 2.41}, "lowest_sites_found": [{"what": "anion vacancy", "bonded_sites": ["Al", "Hf", "Hf"], "nearest_dopant_A": 2.1, "nearest_vacancy_A": 4.2}, {"what": "anion vacancy", "bonded_sites": ["Al", "Hf", "Hf", "Hf"], "nearest_dopant_A": 2.2, "nearest_vacancy_A": 4.2}]}, "monoclinic (P2₁/c)": {"search": "The last vacancy had 63 distinct sites, and r²SCAN+rVV10 refined 6.", "r²SCAN+rVV10": {"a_b_c_A": [5.264, 5.09, 5.134], "angles_deg": [90.0, 90.0, 99.2], "volume_per_cation_site_A3": 33.94, "by_element": {"Al": {"coordination": 5.2, "bond_A": 1.925, "bader_charge_e": 2.59}, "Hf": {"coordination": 6.5, "bond_A": 2.116, "bader_charge_e": 2.68}, "O": {"coordination": 3.3, "bond_A": 2.105, "bader_charge_e": -1.38}}}, "r²SCAN": {"a_b_c_A": [5.292, 5.11, 5.136], "angles_deg": [90.0, 90.0, 99.4]}, "PBEsol": {"a_b_c_A": [5.265, 5.091, 5.134], "angles_deg": [90.0, 90.0, 99.5]}, "LDA": {"a_b_c_A": [5.208, 5.042, 5.098], "angles_deg": [90.0, 90.0, 99.4]}, "gap_eV": {"r²SCAN+rVV10": 2.32, "r²SCAN": 2.33, "PBEsol": 1.97, "LDA": 1.91, "HSE06": 2.95}, "last_filled_and_first_empty_levels'_shifts_from_the_polar_phase_eV": {"HSE06": [-0.43, 0.11]}, "lowest_sites_found": [{"what": "anion vacancy", "bonded_sites": ["Al", "Hf", "Hf"], "nearest_dopant_A": 2.1, "nearest_vacancy_A": 4.2}, {"what": "anion vacancy", "bonded_sites": ["Hf", "Hf", "Hf", "Hf"], "nearest_dopant_A": 5.9, "nearest_vacancy_A": 4.2}]}, "antipolar orthorhombic (Pbca)": {"search": "The last vacancy had 63 distinct sites, and r²SCAN+rVV10 refined 6.", "r²SCAN+rVV10": {"a_b_c_A": [5.185, 4.98, 5.013], "volume_per_cation_site_A3": 32.36, "by_element": {"Al": {"coordination": 5.7, "bond_A": 1.961, "bader_charge_e": 2.6}, "Hf": {"coordination": 6.6, "bond_A": 2.124, "bader_charge_e": 2.68}, "O": {"coordination": 3.4, "bond_A": 2.111, "bader_charge_e": -1.38}}}, "r²SCAN": {"a_b_c_A": [5.196, 4.994, 5.029]}, "PBEsol": {"a_b_c_A": [5.185, 4.98, 5.013]}, "LDA": {"a_b_c_A": [5.143, 4.938, 4.968]}, "gap_eV": {"r²SCAN+rVV10": 1.73, "r²SCAN": 1.78, "PBEsol": 1.4, "LDA": 1.3, "HSE06": 2.37}, "last_filled_and_first_empty_levels'_shifts_from_the_polar_phase_eV": {"HSE06": [0.17, 0.14]}, "lowest_sites_found": [{"what": "anion vacancy", "bonded_sites": ["Hf", "Hf", "Hf", "Hf"], "nearest_dopant_A": 4.0, "nearest_vacancy_A": 5.9}, {"what": "anion vacancy", "bonded_sites": ["Al", "Hf", "Hf", "Hf"], "nearest_dopant_A": 2.2, "nearest_vacancy_A": 5.9}]}, "tetragonal (P4₂/nmc)": {"search": "The last vacancy had 63 distinct sites, and r²SCAN+rVV10 refined 6.", "r²SCAN+rVV10": {"a_b_c_A": [5.152, 5.044, 5.043], "volume_per_cation_site_A3": 32.77, "by_element": {"Al": {"coordination": 4.0, "bond_A": 1.795, "bader_charge_e": 2.58}, "Hf": {"coordination": 6.5, "bond_A": 2.129, "bader_charge_e": 2.69}, "O": {"coordination": 3.2, "bond_A": 2.101, "bader_charge_e": -1.39}}, "rms_shift_from_the_pure_phase_A": 0.33, "share_of_Hf_and_Zr_with_eight_bonds_of_those_that_vacancies_allow": 0.44}, "r²SCAN": {"a_b_c_A": [5.174, 5.055, 5.054]}, "PBEsol": {"a_b_c_A": [5.147, 5.045, 5.042]}, "LDA": {"a_b_c_A": [5.092, 5.004, 5.001]}, "gap_eV": {"r²SCAN+rVV10": 1.89, "r²SCAN": 1.95, "PBEsol": 1.55, "LDA": 1.43, "HSE06": 2.55}, "last_filled_and_first_empty_levels'_shifts_from_the_polar_phase_eV": {"HSE06": [0.25, 0.39]}, "lowest_sites_found": [{"what": "anion vacancy", "bonded_sites": ["Al", "Hf", "Hf", "Hf"], "nearest_dopant_A": 2.1, "nearest_vacancy_A": 4.4}, {"what": "anion vacancy", "bonded_sites": ["Hf", "Hf", "Hf", "Hf"], "nearest_dopant_A": 4.5, "nearest_vacancy_A": 4.4}]}, "non-polar orthorhombic (Pbcn)": {"search": "The last vacancy had 63 distinct sites, and r²SCAN+rVV10 refined 6.", "r²SCAN+rVV10": {"a_b_c_A": [5.639, 4.893, 5.161], "volume_per_cation_site_A3": 35.6, "by_element": {"Al": {"coordination": 5.4, "bond_A": 1.907, "bader_charge_e": 2.6}, "Hf": {"coordination": 5.7, "bond_A": 2.076, "bader_charge_e": 2.69}, "O": {"coordination": 2.9, "bond_A": 2.063, "bader_charge_e": -1.39}}}, "r²SCAN": {"a_b_c_A": [5.683, 4.888, 5.186]}, "PBEsol": {"a_b_c_A": [5.646, 4.895, 5.161]}, "gap_eV": {"r²SCAN+rVV10": 1.91, "r²SCAN": 1.96, "PBEsol": 1.65, "HSE06": 2.53}, "last_filled_and_first_empty_levels'_shifts_from_the_polar_phase_eV": {"HSE06": [-0.24, -0.12]}, "lowest_sites_found": [{"what": "anion vacancy", "bonded_sites": ["Hf", "Hf", "Hf"], "nearest_dopant_A": 5.5, "nearest_vacancy_A": 4.2}, {"what": "anion vacancy", "bonded_sites": ["Al", "Hf", "Hf"], "nearest_dopant_A": 2.0, "nearest_vacancy_A": 4.2}]}}, "r²SCAN+rVV10_structure_of_the_polar_phase": {"cell_A": [[10.424, 0.0, 0.0], [0.0, 9.985, 0.0], [0.0, 0.0, 10.04]], "fractional_positions": {"Al": "0.9953 0.0051 0.0064; 0.2177 0.4951 0.2660", "Hf": "0.0151 0.0066 0.5023; 0.9853 0.2388 0.2480; 0.9856 0.2348 0.7605; 0.0249 0.5078 0.0063; 0.0139 0.5062 0.4994; 0.9939 0.7473 0.2482; 0.9845 0.7427 0.7507; 0.2320 0.0100 0.2452; 0.2398 0.0102 0.7445; 0.2659 0.2493 0.0120; 0.2652 0.2426 0.4995; 0.2300 0.5092 0.7459; 0.2804 0.7289 0.0133; 0.2649 0.7335 0.4858; 0.5125 0.0122 0.9983; 0.5149 0.0073 0.4962; 0.4825 0.2493 0.2509; 0.4819 0.2461 0.7509; 0.5188 0.5147 0.9990; 0.5157 0.5088 0.4939; 0.4893 0.7393 0.2438; 0.4793 0.7415 0.7430; 0.7340 0.0110 0.2466; 0.7323 0.0092 0.7491; 0.7649 0.2432 0.9988; 0.7671 0.2410 0.5012; 0.7393 0.5094 0.2497; 0.7346 0.5109 0.7486; 0.7724 0.7470 0.9987; 0.7658 0.7413 0.4972", "O": "0.1355 0.1524 0.1330; 0.1154 0.1405 0.3798; 0.1362 0.1463 0.6324; 0.1050 0.0911 0.8876; 0.0679 0.4095 0.1871; 0.1843 0.4092 0.4293; 0.0646 0.4074 0.6802; 0.1792 0.4000 0.9181; 0.1613 0.6209 0.1317; 0.1152 0.6367 0.3712; 0.1315 0.6446 0.6222; 0.1212 0.6501 0.8790; 0.0786 0.9025 0.1412; 0.1754 0.8998 0.4122; 0.0727 0.9067 0.6770; 0.3836 0.1107 0.1274; 0.3642 0.1039 0.3747; 0.3832 0.1042 0.6260; 0.3569 0.1142 0.8771; 0.3163 0.3597 0.1828; 0.4356 0.3356 0.4347; 0.3167 0.3418 0.6787; 0.4366 0.3417 0.9352; 0.3609 0.5969 0.3494; 0.3805 0.6039 0.6163; 0.3699 0.5994 0.8760; 0.3237 0.8411 0.1766; 0.4323 0.8352 0.4271; 0.3134 0.8391 0.6685; 0.4052 0.8584 0.9130; 0.6321 0.1489 0.1237; 0.6158 0.1461 0.3731; 0.6322 0.1447 0.6242; 0.6104 0.1452 0.8745; 0.5649 0.4195 0.1839; 0.6854 0.4110 0.4308; 0.5668 0.4130 0.6795; 0.6868 0.4156 0.9309; 0.6420 0.6459 0.1236; 0.6184 0.6442 0.3729; 0.6307 0.6465 0.6218; 0.6160 0.6519 0.8727; 0.5679 0.9109 0.1741; 0.6822 0.9102 0.4268; 0.5646 0.9093 0.6774; 0.6766 0.9097 0.9289; 0.8876 0.0991 0.1183; 0.8658 0.1035 0.3741; 0.8855 0.1046 0.6261; 0.8559 0.1110 0.8731; 0.8164 0.3375 0.1809; 0.9334 0.3372 0.4304; 0.8184 0.3378 0.6854; 0.9393 0.3370 0.9377; 0.8957 0.6118 0.1256; 0.8681 0.6064 0.3742; 0.8815 0.6053 0.6248; 0.8696 0.6082 0.8764; 0.8217 0.8421 0.1804; 0.9338 0.8410 0.4248; 0.8177 0.8414 0.6765; 0.9363 0.8542 0.9253"}}, "notes_on_the_results": {"doubts": ["The cell that is listed as tetragonal is so only on average. It has distorted with the cell's own period, and only 44% of the Hf and Zr that could have eight bonds keep them. An undistorted tetragonal phase would lie higher.", "In LDA, the Pbcn phase relaxed to a structure nearer to the polar phase. It ended 0.14 Å rms from the pure polar phase, with 0 atoms over 0.7 Å from its sites, and 6% of the way to another variant of it."]}, "run_times": ["one phase's search with PET-MAD, and its r²SCAN+rVV10 relaxations in our DFT code, 10 runs (95 atoms): 638 to 3,244 s each on 4 vCPUs (AMD EPYC).", "r²SCAN+rVV10 single points in our DFT code with a vacancy on each distinct site, and relaxations with steps from PET-MAD, 5 runs (94 atoms): 1,805 to 2,754 s each on 8 vCPUs (AMD EPYC).", "tighter r²SCAN+rVV10 relaxations of the phases in our DFT code, 5 runs (94 atoms): 78 to 500 s each on 8 vCPUs (AMD EPYC, Intel Xeon).", "r²SCAN+rVV10 single points in our DFT code, with a search for lower electronic states and Bader charges (94 atoms): 2,734 s on 16 vCPUs (AMD EPYC).", "the phases, bands and saddle relaxed again in r²SCAN, in our DFT code, with steps from PET-MAD (94 atoms): 4,280 s on 8 vCPUs (AMD EPYC).", "tighter r²SCAN relaxations of the phases in our DFT code (94 atoms): 419 s on 8 vCPUs (AMD EPYC).", "r²SCAN single points in our DFT code, with a search for lower electronic states (94 atoms): 543 s on 16 vCPUs (AMD EPYC).", "the phases, bands and saddle relaxed again in PBEsol, in our DFT code, with steps from PET-MAD (94 atoms): 2,435 s on 8 vCPUs (AMD EPYC).", "tighter PBEsol relaxations of the phases in our DFT code (94 atoms): 217 s on 8 vCPUs (AMD EPYC).", "PBEsol single points in our DFT code, with a search for lower electronic states (94 atoms): 190 s on 16 vCPUs (AMD EPYC).", "the phases, bands and saddle relaxed again in LDA, in our DFT code, with steps from PET-MAD (94 atoms): 3,336 s on 8 vCPUs (AMD EPYC).", "tighter LDA relaxations of the phases in our DFT code (94 atoms): 382 s on 8 vCPUs (Intel Xeon).", "LDA single points in our DFT code, with a search for lower electronic states (94 atoms): 130 s on 16 vCPUs (AMD EPYC).", "HSE06 single points in our DFT code, with a search for lower electronic states (94 atoms): 157 s on one H200."]}